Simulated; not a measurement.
{"formula": "Mg3Al2Si3O12", "space_group": "Ia-3d", "property": "relaxed structure and ground state", "method": {"name": "revPBE+D3", "program": "dft", "in_general": "The crystal is relaxed with density functional theory in a plane-wave PAW code, using revPBE+D3, with spin. That is revPBE, a GGA functional, with the D3(BJ) correction for dispersion forces. DFT starts from a learned potential's guess (PET-MAD or PET-OMat) where that lies near the starting structure, and from the starting structure too where the guess goes far. A few collinear magnetic orders are tried wherever a moment survives, and the relaxation keeps the starting symmetry unless such an order lowers it. All this is at 0 K, for perfectly ordered crystals, without zero-point energy, spin–orbit coupling or a Hubbard U."}, "values": {"volume_Å3_per_atom": 9.43, "density_g_per_cm3": 3.55, "formation_energy_eV_per_atom": -2.846, "band_gap_eV": 5.24, "least_direct_gap_eV": 5.32, "magnetic_order": "none"}, "structure": {"cell": {"a": 11.469}, "sites": [["Mg", "24c", 0.125, 0, 0.25], ["Al", "16a", 0, 0, 0], ["Si", "24d", 0.375, 0, 0.25], ["O", "96h", 0.0327, 0.5519, 0.3468]], "relaxed_in": "revPBE+D3", "starting_structure": "a measured one from the Crystallography Open Database", "before_relaxation": {"space_group": "Ia-3d", "cell": {"a": 11.454}, "sites": [["Mg", "24c", 0.125, 0, 0.25], ["Al", "16a", 0, 0, 0], ["Si", "24d", 0.375, 0, 0.25], ["O", "96h", 0.0329, 0.5503, 0.3467]]}}, "measured": ["Measured at 300 K: a = 11.454 Å (Pavese et al., American Mineralogist 80, 457, 1995; COD 9001685). The relaxed volume is 0.4% larger. In the measured cell, the relaxed fractional coordinates put every atom within 0.02 Å of its measured place."], "notes_on_the_results": {"notes": ["Relaxed Mg₃Al₂Si₃O₁₂: space group Ia-3d, 80 atoms in the primitive cell, 9.43 Å³ per atom, 3.55 g/cm³", "Neighbours: Mg has 8 O (4 at 2.20 and 4 at 2.33 Å). Al has 6 O at 1.89 Å [AlO₆ octahedron]. Si has 4 O at 1.64 Å [SiO₄ tetrahedron, angles 100 to 114°]. O has 1 Si at 1.64 Å, 1 Al at 1.89 Å (Si–O–Al 130°) and 2 Mg at 2.20 and 2.33 Å. The shortest Mg–Si distance is 2.87 Å, Mg–Al 3.21 Å, Al–Si 3.21 Å, Mg–Mg 3.51 Å and Si–Si 3.51 Å.", "Formation energy: −2.846 eV per atom, from hcp Mg (space group P6_3/mmc), fcc Al (space group Fm-3m), Si (space group Fd-3m) and O₂ molecules.", "Magnetism: no moments survive from a start with parallel spins.", "Band gap (revPBE+D3): 5.24 eV, indirect, from H to Γ. The least direct gap is 5.32 eV, at Γ."]}, "run_times": {"this_calculation": ["The learned potential PET-MAD, first guess at the structure, which DFT may not use (80 atoms): 13 s on 4 vCPUs (Intel Xeon).", "revPBE+D3 single point, 2 runs (80 atoms): 8 s (3×3×3 k-mesh, spin-polarised) and 21 s (4×4×4 k-mesh) on 16 vCPUs.", "revPBE+D3 relaxation (80 atoms, 3×3×3 k-mesh, 6 steps): 37 s on 16 vCPUs (AMD EPYC).", "revPBE+D3 single point with band energies, 4 runs (80 atoms, 3×3×3 k-mesh): from 11 s (bands at 11 k-points) to 23 s (bands at 22 k-points) on 16 vCPUs (AMD EPYC), summing to 65 s.", "s-dftd3, D3 dispersion energies at several volumes (80 atoms): 1 s on 4 vCPUs (AMD EPYC).", "Together these used 36 vCPU-minutes."]}}